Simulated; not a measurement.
{"formula": "K3GaSe3", "space_group": "P2_1/c", "property": "band gap", "method": {"name": "HSE06, without phonons or spin–orbit coupling, but for the values that name the coupling", "program": "dft", "known_error": "In our tests on 150 semiconductors to which it gave 1 to 4 eV, HSE06 missed the measured gap by 0.3 eV on average, and was up to about 1 eV too narrow in ionic ones."}, "notes": ["HSE06's band edges were sought on its k-mesh, at points where the ground state's bands lie at or near their edges, and where its own levels pointed to a narrower gap. So a place that symmetry doesn't fix is usually taken from those bands, and is only rough.", "Coordinates of k are in the reciprocal axes of the conventional cell."], "structure": {"cell": {"a": 8.006, "b": 12.775, "c": 10.437, "beta": 127.3}, "sites": [["K", "4e", 0.1295, 0.1189, 0.4754], ["K", "4e", 0.1609, 0.0938, 0.8941], ["K", "4e", 0.368, 0.6874, 0.5812], ["Ga", "4e", 0.4348, 0.063, 0.3347], ["Se", "4e", 0.1479, 0.1828, 0.1867], ["Se", "4e", 0.34, 0.6099, 0.874], ["Se", "4e", 0.3699, 0.5535, 0.2675]], "relaxed_in": "r²SCAN+rVV10", "starting_structure": "a calculated one from the Materials Project"}, "values": {"band_gap_eV": 3.25, "gap_type": "indirect", "valence_top_at": "near k = (0.41, 0, −0.67)", "conduction_bottom_at": "Γ", "least_direct_gap_eV": 3.36, "least_direct_gap_at": "Γ", "band_gap_with_spin_orbit_eV": 3.23}, "ground_state": {"method": "r²SCAN+rVV10", "program": "dft", "energy_above_hull_meV_per_atom": 0, "band_gap_eV": 2.76, "magnetic_order": "none"}, "notes_on_the_results": {"notes": ["The gap with spin–orbit coupling is HSE06's, less the 0.02 eV that the coupling takes from the gap in r²SCAN on this structure."]}, "run_times": {"this_property": ["HSE06 single point with band energies (28 atoms, 8 k-points, bands at 5 k-points): 39 s on 32 vCPUs (AMD EPYC).", "r²SCAN single point (28 atoms, 12 k-points): 23 s on 4 vCPUs (AMD EPYC).", "r²SCAN single point (28 atoms, 48 k-points): 21 s on 16 vCPUs (AMD EPYC).", "r²SCAN single point with band energies, 2 runs (28 atoms, 12 k-points): 16 s (bands at 15 k-points) and 42 s (bands at 49 k-points) on 16 vCPUs (AMD EPYC).", "r²SCAN+SOC single point with band energies (28 atoms, 12 k-points, with a search for the band edges over many further k-points): 41 s on 16 vCPUs (AMD EPYC).", "Together these used 54 vCPU-minutes.", "Of these, the runs added for a study of the band edges with spin–orbit coupling (methods run: r²SCAN, r²SCAN+SOC) used 34 vCPU-minutes.", "A calculation may also rest on runs that weren't added for it."]}}